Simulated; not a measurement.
{"formula": "KCaCl3", "space_group": "Pm-3m", "property": "Seebeck coefficient against doping and temperature", "of": {"carriers": "holes"}, "method": {"name": "Boltzmann equation at a constant relaxation time, on r²SCAN's bands with spin–orbit coupling and without rVV10", "program": "The DFT code and BoltzTraP2 26.3.1", "known_error": "In our only tests with gaps over 1 eV in r²SCAN, on three oxides and TiCoSb, whose gaps reach 2.2 eV, it fell short of all 14 measured coefficients, typically by a third."}, "notes": ["BoltzTraP2 interpolated the bands from 68 k-points that symmetry leaves distinct, and misses further points near the edges by about 3 meV.", "Each mass is that of one parabolic band with as many holes and the same conductivity or Seebeck coefficient.", "While one sign of carrier conducts, the coefficient depends on how the relaxation time changes with energy, and not on its length. The second set of values has scattering in proportion to the density of states, which in doped crystals missed measurements by more, nearly always falling short, and sometimes had the wrong sign.", "Doping only moves the Fermi level in the static crystal's bands, which is crude at 10²¹ per cm³. Phonon drag and polarons are left out, and whether the crystal can be so doped or so heated isn't calculated.", "The remaining notes are on the crystal's structure and ground state.", "The gap of a halide in r²SCAN+rVV10 is typically 25 to 35% too narrow, by our tests."], "caution": "Some of these results are doubtful; see the notes after them.", "values": {"net_doping_per_cm3": [1e+18, 1e+19, 1e+20, 1e+21], "seebeck_coefficient_microvolt_per_K": {"300 K": [735, 537, 340, 149], "600 K": [801, 603, 404, 208], "900 K": [837, 639, 441, 243]}, "seebeck_coefficient_with_scattering_by_density_of_states_microvolt_per_K": {"300 K": [688, 491, 299, 133], "600 K": [776, 578, 380, 188], "900 K": [811, 613, 414, 217]}, "conductivity_over_relaxation_time_1e18_per_ohm_m_s": {"300 K": [0.012, 0.12, 1.2, 12], "600 K": [0.011, 0.11, 1.1, 11], "900 K": [0.01, 0.1, 1.0, 9.8]}, "fermi_level_below_the_valence_band_top_eV": {"300 K": [-0.15, -0.09, -0.03, 0.05], "600 K": [-0.36, -0.24, -0.12, 0.01], "900 K": [-0.59, -0.41, -0.23, -0.04]}, "conductivity_mass_in_electron_masses": {"300 K": [2.4, 2.4, 2.4, 2.4], "600 K": [2.5, 2.5, 2.6, 2.6], "900 K": [2.8, 2.8, 2.8, 2.9]}, "seebeck_mass_in_electron_masses": {"300 K": [6.5, 6.5, 6.5, 6.0], "600 K": [5.4, 5.4, 5.4, 5.1], "900 K": [4.8, 4.8, 4.8, 4.6]}, "highest_power_factor_over_relaxation_time_1e10_W_per_m_K2_s": {"300 K": 26, "600 K": 47, "900 K": 58}, "doping_at_that_power_factor_per_cm3": {"300 K": 8e+20, "600 K": 1e+21, "900 K": 1e+21}, "seebeck_coefficient_at_that_power_factor_microvolt_per_K": {"300 K": 164, "600 K": 208, "900 K": 243}, "gap_of_these_bands_eV": 5.54}, "structure": {"cell": {"a": 5.315}, "sites": [["K", "1a", 0, 0, 0], ["Ca", "1b", 0.5, 0.5, 0.5], ["Cl", "3c", 0, 0.5, 0.5]], "relaxed_in": "r²SCAN+rVV10", "starting_structure": "a calculated one from the Materials Cloud three-dimensional crystals database, as copied in the data set Massive Atomic Diversity"}, "ground_state": {"method": "r²SCAN+rVV10", "program": "dft", "energy_above_hull_meV_per_atom": 67, "magnetic_order": "none"}, "notes_on_the_results": {"notes": ["The bands have a gap of 5.54 eV, against a gap of 5.56 eV without spin–orbit coupling. Without spin–orbit coupling the ground state has a narrower gap, of 5.45 eV, but these bands' own was kept.", "Within 0.3 eV of their top, the valence bands have maxima at R (one valley, shared by 2 bands), at R (one valley, 0.06 eV lower) and at Γ (one valley, shared by 2 bands, 0.28 eV lower). Valleys with a barrier of under 15 meV between them count as one.", "The highest power factor is sought among the dopings of 10¹⁷ to 10²¹ per cm³ that give the coefficient the carriers' own sign, and leave the Fermi level within 0.5 eV of the gap. At 600 and 900 K it is still rising at one of those limits.", "The remaining notes are on the crystal's structure and ground state.", "The crystal lies 67 meV per atom above another structure of this formula, one built by analogy with a form of KCaBr₃, in space group Cmcm."]}, "run_times": {"this_property": ["r²SCAN single point, 2 runs (5 atoms): 6 s (54 k-points) and 7 s (256 k-points) on 4 vCPUs (AMD EPYC).", "r²SCAN single point with band energies, 2 runs (5 atoms, 54 k-points): 7 s (bands at 10 k-points) and 8 s (bands at 36 k-points) on 4 vCPUs (AMD EPYC).", "r²SCAN+SOC single point with band energies, 2 runs (5 atoms, 54 k-points): 5 s (bands at 8 k-points) and 7 s (bands at 19 k-points) on 4 vCPUs (Intel Xeon).", "r²SCAN+SOC single point with band energies (5 atoms, 54 k-points, bands at 81 k-points): 11 s on 16 vCPUs (Intel Xeon).", "BoltzTraP2, band interpolation and Boltzmann transport (5 atoms, 10 bands, 68 irreducible k-points): 5 s on 4 vCPUs (AMD EPYC).", "BoltzTraP2, band interpolation and search for valleys (5 atoms, 10 bands, 68 irreducible k-points): 3 s on 4 vCPUs (AMD EPYC).", "Together these used 6.1 vCPU-minutes."]}}